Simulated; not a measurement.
{"formula": "H2S", "space_group": "Pbcm", "property": "effective masses", "method": {"name": "r²SCAN+rVV10 without spin–orbit coupling or phonons, as the bare bands' conductivity masses, averaged over each edge's carriers at 300 K", "program": "The DFT code and BoltzTraP2 26.3.1", "known_error": "We have no test on crystals of molecules, whose masses depend strongly on the functional, and whose real carriers often hop as small polarons."}, "notes": ["A carrier's mass is the harmonic mean over directions.", "The distance to the next band is the least at one k-point, among the states within 0.1 eV of the edge.", "Coordinates of k are in the reciprocal axes of the conventional cell.", "The remaining notes are on the crystal's structure and ground state.", "In a crystal of molecules, the gap in r²SCAN+rVV10 was typically 35 to 45% narrower than by G₀W₀ in our tests."], "values": {"electron_mass_mₑ": 0.65, "electron_masses_by_direction_mₑ": {"along b": 0.33, "along a": 0.68, "along c": 7.0}, "electron_density_of_states_mass_mₑ": 1.2, "effective_density_of_conduction_states_at_300_K_per_cm3": 3.1e+19, "conduction_bottom_at": "zone-boundary point k = (0.5, 0, 0)", "distance_to_the_next_conduction_band_eV": 0.1, "hole_mass_mₑ": 2.7, "hole_masses_by_direction_mₑ": {"along c": 2.0, "along b": 2.8, "along a": 3.7}, "hole_density_of_states_mass_mₑ": 4.7, "effective_density_of_valence_states_at_300_K_per_cm3": 2.6e+20, "valence_top_at": "near k = (0.5, 0, 0.4)", "distance_to_the_next_valence_band_eV": 0.0}, "structure": {"cell": {"a": 4.008, "b": 12.934, "c": 6.495}, "sites": [["H", "4d", 0.1852, 0.2209, 0.25], ["H", "4d", 0.2025, 0.0677, 0.25], ["H", "8e", 0.3177, 0.6237, 0.598], ["S", "4d", 0.0363, 0.6416, 0.25], ["S", "4d", 0.4591, 0.3953, 0.25]], "relaxed_in": "r²SCAN+rVV10", "starting_structure": "a calculated one from the Materials Project"}, "ground_state": {"method": "r²SCAN+rVV10", "program": "dft", "energy_above_hull_meV_per_atom": 0, "magnetic_order": "none"}, "run_times": {"this_property": ["r²SCAN+rVV10 single point with band energies, 6 runs (24 atoms, 30 k-points): from 5 s (bands at 42 k-points) to 14 s (bands at 320 k-points) on 16 vCPUs (AMD EPYC), summing to 63 s.", "r²SCAN+rVV10 single point with band energies (24 atoms, 30 k-points, bands at 1 k-point): 7 s on 4 vCPUs (AMD EPYC).", "BoltzTraP2, band interpolation and Boltzmann transport (24 atoms, 14 bands, 735 irreducible k-points): 23 s on 4 vCPUs (AMD EPYC).", "Together these used 19 vCPU-minutes."]}}